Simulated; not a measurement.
{"kind": "a ferroelectric domain wall in a random alloy", "material": "Al₀.₅₈₃Sc₀.₂₀₈Y₀.₂₀₈N", "phase": "wurtzite (P6₃mc), whose non-polar parent has flat hexagonal layers. That phase is assumed, and needn't be the stable one, nor switch in practice", "condition": "on its own relaxed lattice", "wall": "180° wall on (11-20), the armchair inversion boundary", "method": "Plane-wave PAW DFT at 0 K, with no applied field and no zero-point energy, in the DFT code, whose builds are named with the runs below. The main method is r²SCAN+rVV10, on whose forces the structures were relaxed. The periodic cell has 240 sites and two walls, and is 25 Å long. It holds one random arrangement (number 1), with the guests spread evenly over the planes, and its lattice is the single domain's, relaxed in the host's shape. The wall's energy is the mean of four walls, from two cells in which the domains have changed places, so that the alloy's local preference for either domain cancels. One wall was then put at four places, 1.7 Å apart, which climbing elastic bands join, with the wall held flat, so that all the rows of atoms in one plane reverse together. A wall that moves row by row meets lower barriers. The learned potential PET-MAD proposed starts and steps. It relaxed 6 shaken copies of each single domain, 11 of each place of the wall and several starting paths for each band, and DFT tried the lowest. A copy of a single domain in which a row had reversed wasn't counted, though in a rich alloy one can be lower. The values in r²SCAN, PBEsol, LDA and HSE06 are single points on the main method's structures, stretched as each one's lattice of the pure host is, which tend to agree better than separate relaxations would. In a rich alloy the pure host's stretch leaves the other methods under stress. The DFT code's energies are on a shifted 2×2×1 k-mesh, at a cutoff of 540 eV (510 in HSE06). Its search for lower electronic states was on for each of those points, which were closed shells, without spin.", "numerical_checks": "One arrangement in a small cell is only a sample. Along one series of AlScN the wall's energy strayed from a smooth trend by up to about 20%. Barriers hold only for the cell that is named, since in AlN eight lone defects' effects on one changed by 100% of their mean size, on average, in a cell of twice the area.", "series": ["The 180° wall on (11-20), the armchair inversion boundary, in AlN alloyed with Sc and Y in the ratio 1:1, in arrangement 1, changing the share of its Al that is replaced", "The 180° wall on (11-20), the armchair inversion boundary, in AlN with about 42% of its Al replaced, in arrangement 1, changing the guests"], "lab_check": "No measured barrier or binding energy was found, nor any directly measured wall energy, so those are unchecked. The main method met five of six marks on walls' structure and gap, which were set beforehand. At GaN's (10-10) wall one domain's Ga layers lie 7.5 pm along c from the other's N layers, against a measured 8 ± 1 (7% less), and the wall expands by 4.7 pm, against 0 ± 4, which is the miss (1.7% of the planes' spacing; Labat et al., doi:10.1021/acsnano.5b03857). That plane is lower than (11-20), as is seen. The gap there is unchanged within 0.4%, where luminescence suggests a fall of 0.55% (arXiv:1607.04036). That met its mark only barely, so small changes of a gap shouldn't be trusted. In GaN with 31% Sc, the steps between facing columns are 2% larger for the metals, and 15% smaller for N, than those imaged in a film that its authors modelled at that share (arXiv:2312.08645).", "wall_energy_mJ_per_m2": {"r²SCAN+rVV10": 181, "r²SCAN": 175, "PBEsol": 165, "LDA": 174, "HSE06": 171}, "mean_barrier_of_the_three_steps_in_both_directions_mJ_per_m2": {"r²SCAN+rVV10": 134, "r²SCAN": 135, "PBEsol": 118, "LDA": 124, "HSE06": 132}, "agreement": "The methods agree on the sign of the wall's energy, and span 9% of the largest value. The methods agree on the sign of the mean barrier to one step of the wall, and span 13% of the largest value.", "frame": "The wall lies in the xy plane, with the domain A above it and B below, and a step moves it upwards, so that B grows. From the non-polar parent, A's cations are shifted against its anions towards +x, and B's towards −x, and at a 90° wall both towards +z as well. A row is a line of atoms along x.", "steps": [{"band": 1, "cations_in_the_rows_that_reverse": {"Al": 5, "Sc": 2, "Y": 1}, "barrier_upwards_and_downwards_eV": {"r²SCAN+rVV10": [1.298, 1.171], "r²SCAN": [1.308, 1.179], "PBEsol": [1.149, 1.014], "LDA": [1.189, 1.051], "HSE06": [1.278, 1.131]}}, {"band": 2, "cations_in_the_rows_that_reverse": {"Y": 2, "Al": 4, "Sc": 2}, "barrier_upwards_and_downwards_eV": {"r²SCAN+rVV10": [0.753, 0.718], "r²SCAN": [0.751, 0.713], "PBEsol": [0.642, 0.643], "LDA": [0.675, 0.666], "HSE06": [0.722, 0.69]}}, {"band": 3, "cations_in_the_rows_that_reverse": {"Al": 5, "Y": 2, "Sc": 1}, "barrier_upwards_and_downwards_eV": {"r²SCAN+rVV10": [0.97, 1.038], "r²SCAN": [0.991, 1.052], "PBEsol": [0.882, 0.91], "LDA": [0.902, 0.93], "HSE06": [0.976, 1.037]}}], "in_r²SCAN+rVV10": {"lattice_Å": {"a": 3.362, "c": 5.075}, "shift_between_the_domains_as_a_share_of_the_pure_host's": 0.863, "wall's_area_in_the_cell_Å2": 118.2, "pure_host's_wall_energy_mJ_per_m2": 299, "bonds_and_charges": {"about": "An ion's neighbours are the counter-ions within 1.27 times the mean of its three shortest bonds.", "in_a_single_domain": {"Al": {"ions_by_number_of_neighbours": {"4": 70}, "shortest_mean_longest_bond_Å": [1.834, 1.928, 2.126], "least_and_most_Bader_charge": [2.46, 2.5]}, "N": {"least_and_most_Bader_charge": [-2.5, -1.83]}, "Sc": {"ions_by_number_of_neighbours": {"4": 21, "5": 4}, "shortest_mean_longest_bond_Å": [1.996, 2.108, 2.629], "least_and_most_Bader_charge": [1.84, 1.91]}, "Y": {"ions_by_number_of_neighbours": {"4": 14, "5": 11}, "shortest_mean_longest_bond_Å": [2.135, 2.276, 2.774], "least_and_most_Bader_charge": [1.93, 2.0]}}, "within_2.9_Å_of_the_walls": {"Al": {"ions_by_number_of_neighbours": {"4": 38}, "shortest_mean_longest_bond_Å": [1.832, 1.923, 2.162], "least_and_most_Bader_charge": [2.47, 2.5]}, "N": {"least_and_most_Bader_charge": [-2.5, -1.99]}, "Sc": {"ions_by_number_of_neighbours": {"4": 9, "5": 4}, "shortest_mean_longest_bond_Å": [2.014, 2.132, 2.625], "least_and_most_Bader_charge": [1.87, 1.92]}, "Y": {"ions_by_number_of_neighbours": {"4": 7, "5": 6}, "shortest_mean_longest_bond_Å": [2.133, 2.275, 2.794], "least_and_most_Bader_charge": [1.94, 1.99]}}}}, "gap_on_the_k-mesh,_which_misses_Γ,_in_a_single_domain_and_with_the_walls_eV": {"r²SCAN+rVV10": [3.28, 3.19], "HSE06": [4.13, 4.04]}, "structure_in_r²SCAN+rVV10": {"about": "The atoms within 2.9 Å of the plane where the domains were joined, in Å.", "cell": [[10.151, 0.0, 0.0], [0.0, 11.647, 0.0], [-0.044, 2.635, 25.205]], "atoms": ["Sc -0.005 4.856 -2.566", "Al 2.254 6.694 -2.455", "N 0.371 6.911 -2.502", "N 2.557 4.718 -2.539", "Y -0.187 10.630 -2.661", "Al 2.239 1.028 -2.508", "N 0.363 1.170 -2.524", "N 2.650 10.807 -2.499", "Sc 4.752 4.934 -2.503", "Al 7.409 6.743 -2.412", "N 5.548 6.861 -2.275", "N 8.040 5.002 -2.395", "Y 4.981 10.647 -2.525", "Al 7.400 0.917 -2.761", "N 5.551 1.033 -2.895", "N 7.618 10.613 -2.642", "Al -0.288 2.038 -0.977", "Al 2.199 3.769 -0.836", "N 0.322 3.764 -0.882", "N 2.780 1.955 -0.876", "Al -0.206 7.644 -0.855", "Sc 2.379 9.545 -0.845", "N 0.246 9.441 -0.891", "N 2.881 7.454 -0.877", "Y 5.025 2.021 -1.034", "Al 7.485 3.997 -0.935", "N 5.565 4.100 -0.831", "N 7.867 2.115 -1.281", "Al 4.790 7.652 -0.746", "Sc 7.429 9.450 -0.868", "N 5.289 9.462 -0.595", "N 8.044 7.515 -0.852", "Y 0.086 10.710 0.881", "Al 2.908 0.929 0.755", "N -0.206 1.281 0.805", "N 2.343 10.825 0.768", "Sc 0.195 4.744 0.902", "Al 2.884 6.612 0.819", "N -0.135 6.801 0.885", "N 2.409 4.733 0.862", "Al 5.569 10.535 0.915", "Y 7.717 1.152 0.792", "N 4.990 0.674 0.779", "N 7.571 10.615 0.823", "Sc 5.564 4.963 1.003", "Al 8.138 6.652 0.815", "N 4.800 6.862 0.966", "N 7.789 4.703 0.853", "Al 0.406 7.683 2.477", "Y 2.961 9.747 2.547", "N -0.244 9.442 2.665", "N 2.268 7.671 2.250", "Al 0.405 1.914 2.527", "Al 2.881 3.795 2.490", "N -0.206 3.670 2.629", "N 2.466 1.844 2.483", "Al 5.536 7.692 2.455", "Sc 7.787 9.572 2.571", "N 5.304 9.660 2.618", "N 7.384 7.575 2.237", "Y 5.188 1.848 2.688", "Al 8.066 3.738 2.551", "N 4.741 3.986 2.610", "N 7.416 1.967 2.836"]}, "run_times": ["r²SCAN+rVV10 relaxation of the unit cell, with starts or steps proposed by the learned potential PET-MAD, and its Berry phases (4 atoms): 26 s on 8 vCPUs (AMD EPYC).", "r²SCAN+rVV10 relaxations and elastic bands of a clean wall in the DFT code, with starts or steps proposed by the learned potential PET-MAD (60 atoms): 322 s on 8 vCPUs (AMD EPYC).", "r²SCAN+rVV10 single points, with a search for lower electronic states (60 atoms): 61 s on 8 vCPUs (AMD EPYC).", "r²SCAN+rVV10 relaxations of the alloy's two single domains, in the DFT code, with starts or steps proposed by the learned potential PET-MAD (240 atoms): 733 s on 16 vCPUs (Intel Xeon 6975P-C).", "r²SCAN+rVV10 relaxations of the alloy with the wall at one place, in the DFT code, with starts or steps proposed by the learned potential PET-MAD, 5 runs (240 atoms): 303 to 645 s each on 16 vCPUs (AMD EPYC, Intel Xeon).", "r²SCAN+rVV10 elastic bands of one step of the wall, in the DFT code, with starts or steps proposed by the learned potential PET-MAD, 3 runs (240 atoms): 1,839 to 3,466 s each on 16 vCPUs (AMD EPYC, Intel Xeon).", "r²SCAN+rVV10 single points, with a search for lower electronic states (240 atoms): 3,370 s on 16 vCPUs (Intel Xeon).", "r²SCAN relaxation of the unit cell, with starts or steps proposed by the learned potential PET-MAD, and its Berry phases (4 atoms): 22 s on 8 vCPUs (AMD EPYC).", "r²SCAN single points, with a search for lower electronic states (240 atoms): 2,361 s on 16 vCPUs (Intel Xeon).", "PBEsol relaxation of the unit cell, with starts or steps proposed by the learned potential PET-MAD, and its Berry phases (4 atoms): 20 s on 8 vCPUs (AMD EPYC).", "PBEsol single points, with a search for lower electronic states (240 atoms): 484 s on 16 vCPUs (AMD EPYC).", "LDA relaxation of the unit cell, with starts or steps proposed by the learned potential PET-MAD, and its Berry phases (4 atoms): 17 s on 8 vCPUs (AMD EPYC).", "LDA single points, with a search for lower electronic states (240 atoms): 397 s on 16 vCPUs (AMD EPYC).", "HSE06 relaxation of the unit cell, with starts or steps proposed by the learned potential PET-MAD (4 atoms): 19 s on 8 vCPUs (AMD EPYC).", "HSE06 single points, with a search for lower electronic states (240 atoms): 13,557 s on 16 vCPUs (Intel Xeon)."]}